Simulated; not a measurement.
{"formula": "Cu2InGaTe2Se2", "space_group": "C2", "property": "point defect", "of": {"defect": "interstitial H"}, "method": {"name": "r²SCAN+rVV10 supercell at one k-point, searched from several starting structures in PBEsol, corrected for its size, and set against HSE06's band edges", "program": "VASP 6.6.1, with our DFT code for the band edges and the permittivity, and pydefect 0.10.1 for the correction", "known_error": "Hydrogen's levels were 0.07 eV from measured ones on average in eight semiconductors; formation energies were 0.5 eV off for Schottky and Frenkel pairs, nearly all in halides, and a like calculation of neutral oxygen vacancies was 0.8 eV off."}, "notes": ["Charges from +1 to −1 were calculated, in a supercell of 48 atoms whose images lie 11.0 Å apart. There, at one mean-value k-point, away from Γ, VASP relaxed twelve defect structures with PBEsol, and then, with r²SCAN+rVV10, the best at each charge that the defect held. A relaxation stops, often at its first step in the second functional, once it is predicted to gain under 4 meV more in the first or 8 meV in the second, and that gain is counted. One that runs out of steps may have up to 50 meV left. The size correction (after Kumagai and Oba) uses a static permittivity of 12.0 to 12.6 by axis, from our DFT code's perturbation theory with r²SCAN. That functional gives this crystal a direct gap of only 0.38 eV, so the permittivity is a rough one, from a coarse k-mesh that avoids the points of high symmetry.", "H₂ is taken as no richer than at 1000 K and 1 bar, and all else is at 0 K.", "Only its likeliest places were calculated, so a lower one may have been missed. Only the nearest neighbours are listed, so longer bonds may be left out.", "The remaining notes are on the crystal's structure and ground state.", "r²SCAN+rVV10 puts Cu's and Ag's filled d levels too high, so such a compound's gap is typically 0.6 to 1.1 eV too narrow, and can close.", "With spin–orbit coupling a gap in r²SCAN+rVV10 is usually too narrow, so it needn't be nearer the real one than the gap without."], "values": {"host_band_gap_eV": 0.97, "stable_charges": [1, -1], "transition_levels": [{"charges": "+1/-1", "above_valence_band_eV": 0.6, "below_conduction_band_eV": 0.37}], "formation_energy_with_fermi_level_at_valence_band_top_eV": {"+1": 1.26, "-1": 2.47}, "formation_energy_with_fermi_level_in_mid_gap_eV": 1.75, "growth_for_these_energies": {"favours_the_defect": "most", "chemical_potentials_from_elements_at_0_K_eV": {"H": -0.71}, "in_equilibrium_with": ["H₂ gas at 1000 K and 1 bar"]}}, "structure": {"cell": {"a": 8.336, "b": 11.744, "c": 5.893, "beta": 134.89}, "sites": [["Cu", "2a", 0, 0, 0], ["Cu", "2b", 0, 0.2748, 0.5], ["In", "2a", 0, 0.5055, 0], ["Ga", "2b", 0, 0.769, 0.5], ["Te", "4c", 0.2236, 0.1433, 0.9858], ["Se", "4c", 0.2354, 0.8826, 0.4725]], "relaxed_in": "r²SCAN+rVV10", "starting_structure": "a calculated one from the Materials Project"}, "ground_state": {"method": "r²SCAN+rVV10", "program": "our DFT code", "energy_above_hull_meV_per_atom": 34, "magnetic_order": "none"}, "notes_on_the_results": {"notes": ["Aligned by the mean electrostatic potential, HSE06's valence-band top lies 0.43 eV below r²SCAN+rVV10's, and its conduction-band bottom 0.20 eV above r²SCAN+rVV10's, whose gap is 0.35 eV with the supercell's settings. These values leave out spin–orbit coupling, which narrows the ground state's gap by 0.11 eV. Unless it is said below, a deep level stays put while those edges move, so its depth changes by that edge's shift.", "The level (+1/−1) takes more than one electron at once (negative U), and there the charge 0 lies 0.36 eV higher by a hydrogen-like estimate.", "At a charge of +1, it has 1 Se at 1.57 Å and 1 Cu at 1.85 Å. At a charge of −1, it has 1 Ga at 1.65 Å and 1 In at 2.13 Å."]}, "run_times": {"this_property": ["Our DFT code, r²SCAN single point, 2 runs (8 atoms): 21 s (48 k-points) and 23 s (200 k-points) on 4 vCPUs.", "Our DFT code, r²SCAN single point with band energies (8 atoms, 128 k-points, bands at 180 k-points): 18 s on 16 vCPUs (AMD EPYC).", "Our DFT code, r²SCAN single point with band energies, 2 runs (8 atoms): 15 s (128 k-points, bands at 5 k-points) and 19 s (112 k-points, bands at 4 k-points) on 4 vCPUs.", "Our DFT code, HSE06 single point with band energies (8 atoms, 75 k-points, bands at 2 k-points): 2.3 min on 16 vCPUs (AMD EPYC).", "Our DFT code, HSE06 single point (8 atoms, 75 k-points): 77 s on 16 vCPUs (AMD EPYC).", "Our DFT code, r²SCAN DFPT permittivity and Born charges with their ground state (8 atoms, 45 k-points): 8.3 min on 4 vCPUs (Intel Xeon 6975P-C).", "Our DFT code, r²SCAN DFPT Γ-point phonons with their ground state (8 atoms, 45 k-points): 45 min on 4 vCPUs (Intel Xeon 6975P-C).", "pydefect, finite-size charge corrections, 12 runs: 2 to 5 s each on 4 vCPUs, summing to 42 s.", "Its runs, timed or not, include those on the perfect crystal, and any on an element, but not those behind its hull of competing phases."]}}